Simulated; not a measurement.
{"formula": "Ni5RuGa6", "space_group": "Cmmm", "property": "relaxed structure and formation energy", "method": {"name": "r²SCAN", "program": "dft", "known_error": "On alloys and other crystals with few anions or none in our tests, it missed measured formation enthalpies by 0.05 eV per atom and volumes by 1.5% on average. Its competing phases and elements may have used any of our builds. Put on one zero, their energies agreed within 0.13 meV per atom in nine of ten, but about one magnetic run in fifty ended in another state."}, "notes": ["A learned potential took the relaxation's first steps, and DFT finished it. No distortion of lower symmetry was looked for, except any that an order of spins or orbitals brings, so the crystal may be unstable against one.", "The hull is built from a list of measured and predicted phases of these elements, in the same method. Most of those were relaxed by a learned potential and then loosely by DFT, which in a few left the potential's cell as it was.", "In our tests the cohesive energies of 22 transition metals missed by 0.4 eV per atom on average, and a compound carries its elements' errors in proportion.", "The states at the Fermi level are averaged over about 0.1 eV.", "A label such as Ni1 counts that element's sites, in the structure's order.", "The formation energy is relative to ferromagnetic fcc Ni, hcp Ru and α-Ga.", "Our list of phases has no other structure of this formula, so none was compared."], "structure": {"cell": {"a": 4.145, "b": 12.492, "c": 5.672}, "sites": [["Ni", "2a", 0, 0, 0], ["Ni", "4i", 0, 0.3307, 0], ["Ni", "4j", 0, 0.3365, 0.5], ["Ru", "2d", 0, 0, 0.5], ["Ga", "4l", 0, 0.5, 0.2398], ["Ga", "8n", 0, 0.1697, 0.2482]], "relaxed_in": "r²SCAN", "before_relaxation": {"source": "a calculated one from the Alexandria database", "space_group": "Cmmm", "cell": {"a": 4.186, "b": 12.662, "c": 5.763}, "sites": [["Ni", "2a", 0, 0, 0], ["Ni", "4i", 0, 0.3299, 0], ["Ni", "4j", 0, 0.3356, 0.5], ["Ru", "2d", 0, 0, 0.5], ["Ga", "4l", 0, 0.5, 0.2399], ["Ga", "8n", 0, 0.1692, 0.2484]]}}, "values": {"formation_energy_eV_per_atom": -0.349, "energy_above_hull_meV_per_atom": 55, "cohesive_energy_eV_per_atom": 4.23, "band_gap_eV": 0.0, "states_at_fermi_level_per_eV_per_atom": 0.44, "unenhanced_sommerfeld_coefficient_mJ_per_K2_per_mol_of_atoms": 1.05, "density_g_per_cm3": 9.19, "volume_Å3_per_atom": 12.24, "magnetic_order": "none", "dimensions_of_bonding": 3, "is_polar": false, "nearest_neighbours_Å": {"Ni–Ga": 2.46, "Ru–Ga": 2.54}, "neighbours": {"Ni1": "8 Ga (4 at 2.48 and 4 at 2.54 Å) and 2 Ru at 2.84 Å", "Ni2": "8 Ga (2 at 2.46 and 6 at 2.51 Å) and 6 Ni (2 at 2.84, 2 at 2.89 and 2 at 2.96 Å)", "Ni3": "8 Ga (6 at 2.52 and 2 at 2.53 Å), 2 Ni at 2.84 Å and 2 Ru at 2.91 Å", "Ru": "8 Ga (4 at 2.54 and 4 at 2.56 Å) and 6 Ni (2 at 2.84 and 4 at 2.91 Å)", "Ga1": "6 Ni (2 at 2.48, 2 at 2.51 and 2 at 2.52 Å), 2 Ru at 2.54 Å and 6 Ga (1 at 2.72, 1 at 2.95 and 4 at 2.97 Å)", "Ga2": "7 Ni at 2.46 to 2.54 Å, 1 Ru at 2.56 Å and 6 Ga at 2.82 to 2.97 Å"}, "lowest_mixture_of_other_formulas": [{"formula": "NiGa", "space_group": "P6/mmm", "share_of_atoms": 0.75, "formation_energy_eV_per_atom": -0.402, "structure_is_by_analogy": true}, {"formula": "NiRu2Ga3", "space_group": "Cmmm", "share_of_atoms": 0.25, "formation_energy_eV_per_atom": -0.408, "structure_is_by_analogy": true}], "energy_above_that_mixture_meV_per_atom": 55}, "notes_on_the_results": {"notes": ["The NiGa in the mixture lies 41 meV per atom below a measured form, which is in space group Pm-3m (COD 1523760).", "No lower state came from starting with parallel or opposed spins."]}, "run_times": {"relaxation_and_ground_state": ["The learned potential PET-OMat, first guess at the structure, which DFT may not use (12 atoms): 8 s on 4 vCPUs (AMD EPYC).", "r²SCAN single point, 9 runs (12 atoms): from 18 s (240 k-points, light settings) to 44 s (216 k-points, spin-polarised, light settings) on 4 vCPUs (Intel Xeon), summing to 4.3 min.", "r²SCAN single point, 4 runs (24 atoms, spin-polarised, light settings): from 15 s to 52 s (both of those: 120 k-points) on 16 vCPUs, summing to 2.3 min.", "r²SCAN relaxation (12 atoms, 270 k-points, 6 steps): 17 s on 16 vCPUs (Intel Xeon).", "r²SCAN single point with band energies (12 atoms, 320 k-points, bands at 256 k-points): 11 s on 16 vCPUs (AMD EPYC).", "Together these used 62 vCPU-minutes."]}}